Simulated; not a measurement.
{"series": "Knocking Cu, kicked with any ligands of its own, off bare Cu(111), along the normal, after a modification (added F)", "what_changes": "the coverage, and with it the site", "about": "These values are gathered from the members' own records, and the series may have further members that aren't given here. A pair of members is compared in the methods that have both. The methods disagree on it if two put it in opposite orders, each by more than any stated margin, and it's otherwise too close to tell if one is within that margin. Signs are counted likewise. A percentage is null where the mean size is within the margin. Agreement between methods doesn't show that they're right.", "quantities": [{"quantity": "the least kick that takes it off, in eV", "methods_and_checks": ["Molecular dynamics in r²SCAN in VASP, on few k-points, with each threshold found to within 3%. Where surfaces are compared, each has one site, chosen for its few bonds to the host, and beside a foreign atom if any is. It needn't be the easiest site. A group's atoms all get the same velocity, and the threshold for a recoil of just one of them could be quite different. A sample was searched again in other functionals. Three thresholds in r²SCAN were checked against electron-beam damage. A threshold's largest part is the energy to free an atom, which was checked by 24 elements' cohesive energies, without zero-point or spin–orbit terms. In r²SCAN those are a mean of 0.36 eV (6%) off, and the differences between elements 0.51 eV (25%), of which 94% have the right sign. The three thresholds meet the marks that were set beforehand, but those differences miss theirs, of 20%, so a comparison between elemental solids is rough."], "members": [{"member": "none: Cu from atom 48, with 9 bonds to Cu", "note": "Its own record lists doubts.", "r²SCAN": 5.03}, {"member": "1 in the cell, or 1.5 per nm²: Cu from atom 48, with 10 bonds to Cu and F", "note": "It probably has to squeeze past another atom. Its own record lists doubts.", "r²SCAN": 5.69}, {"member": "3 in the cell, or 4.6 per nm²: Cu from atom 48, with 10 bonds to Cu and F", "note": "It probably has to squeeze past another atom. Its own record lists doubts.", "r²SCAN": 5.5}, {"member": "4 in the cell, or 6.1 per nm²: Cu from atom 48, with 10 bonds to Cu and F", "note": "It probably has to squeeze past another atom. Its own record lists doubts.", "r²SCAN": 5.59}, {"member": "6 in the cell, or 9.1 per nm²: Cu from atom 38, with 11 bonds to Cu and F", "note": "It probably has to squeeze past another atom. Its own record lists doubts.", "r²SCAN": 5.82}]}, {"quantity": "the frozen removal energy, in eV", "methods_and_checks": ["In VASP, on few k-points. The energy to take the kicked atoms far away with every atom frozen, theirs and the slab's, as single points on the r²SCAN structure. The slab and the free atoms are each neutral, and each the lowest that a few starting spins led to. The other methods start from r²SCAN's electronic states, and only rVV10 has long-range dispersion. Nothing relaxes, so it's more than a desorption energy. It can't be measured."], "members": [{"member": "none: Cu from atom 48, with 9 bonds to Cu", "note": "Its own record lists doubts.", "r²SCAN": 4.69, "r²SCAN+rVV10": 4.95, "PBEsol": 4.92, "RPBE": 3.53}, {"member": "1 in the cell, or 1.5 per nm²: Cu from atom 48, with 10 bonds to Cu and F", "note": "Its own record lists doubts.", "r²SCAN": 4.58, "r²SCAN+rVV10": 4.86, "PBEsol": 4.81, "RPBE": 3.31}, {"member": "3 in the cell, or 4.6 per nm²: Cu from atom 48, with 10 bonds to Cu and F", "note": "Its own record lists doubts.", "r²SCAN": 4.56, "r²SCAN+rVV10": 4.85, "PBEsol": 4.81, "RPBE": 3.28}, {"member": "4 in the cell, or 6.1 per nm²: Cu from atom 48, with 10 bonds to Cu and F", "note": "Its own record lists doubts.", "r²SCAN": 4.51, "r²SCAN+rVV10": 4.79, "PBEsol": 4.75, "RPBE": 3.2}, {"member": "6 in the cell, or 9.1 per nm²: Cu from atom 38, with 11 bonds to Cu and F", "note": "Its own record lists doubts.", "r²SCAN": 4.62, "r²SCAN+rVV10": 4.9, "PBEsol": 4.8, "RPBE": 3.21}], "agreement": {"margin": 0.1, "all methods": {"on_each_member's_sign": {"agree": 5, "disagree": 0}, "on_each_pair's_order": {"agree": 1, "disagree": 0, "too_close_to_tell": 9}}, "r²SCAN+rVV10 against r²SCAN": {"on_each_member's_sign": {"agree": 5, "disagree": 0}, "on_each_pair's_order": {"agree": 2, "disagree": 0, "too_close_to_tell": 8}, "mean_difference": 0.278, "mean_absolute_difference_as_percent_of_the_mean_size": 6.1, "mean_absolute_difference_in_changes_between_members_as_percent_of_their_mean_size": null}, "PBEsol against r²SCAN": {"on_each_member's_sign": {"agree": 5, "disagree": 0}, "on_each_pair's_order": {"agree": 3, "disagree": 0, "too_close_to_tell": 7}, "mean_difference": 0.226, "mean_absolute_difference_as_percent_of_the_mean_size": 4.9, "mean_absolute_difference_in_changes_between_members_as_percent_of_their_mean_size": null}, "RPBE against r²SCAN": {"on_each_member's_sign": {"agree": 5, "disagree": 0}, "on_each_pair's_order": {"agree": 3, "disagree": 0, "too_close_to_tell": 7}, "mean_difference": -1.29, "mean_absolute_difference_as_percent_of_the_mean_size": 28.0, "mean_absolute_difference_in_changes_between_members_as_percent_of_their_mean_size": null}}}]}